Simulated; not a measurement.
{"formula": "K2LiGaF6", "space_group": "Fm-3m", "property": "point defect", "of": {"defect": "K on Li's site"}, "method": {"name": "DD-RSH-CAM supercell at one k-point, with the atoms held where r²SCAN left them after a search in PBEsol, and corrected for its size", "program": "VASP 6.6.1, with our DFT code for the band gap and the permittivities, and pydefect 0.10.1 for the correction"}, "notes": ["VASP then ran DD-RSH-CAM on four of the defect's structures and on the perfect cell, with the atoms held. Those are the states that were stable in r²SCAN or might become so, and the hybrid hasn't tested any other charge. The valence-band top is the perfect cell's highest level, moved by r²SCAN's step from its k-point to the true top, and the gap of 13.4 eV is DD-RSH-CAM's by our DFT code. DD-RSH-CAM's share of exact exchange falls from 100% at short range to 48% at long range, which is the inverse of the crystal's electronic permittivity, and is half way between at 0.3 Å.", "An electron that might trap itself beside it wasn't sought. This K has its usual valence at a charge of 0, so at −2 the last electrons may be trapped on the host's atoms beside it. Only the nearest neighbours are listed, so longer bonds may be left out.", "In our tests on seven alkali halides, DD-RSH-CAM's gap was within 0.45 eV of the measured one in five, and 0.8 and 1.3 eV too wide in the two fluorides. So this gap may be too wide, and levels may lie nearer one edge or both than is given.", "The remaining notes are on the crystal's structure and ground state.", "The gap of a halide in r²SCAN is typically 25 to 35% too narrow, by our tests."], "caution": "Some of these results are doubtful; see the notes after them.", "structure": {"cell": {"a": 7.926}, "sites": [["K", "8c", 0.25, 0.25, 0.25], ["Li", "4a", 0, 0, 0], ["Ga", "4b", 0.5, 0.5, 0.5], ["F", "24e", 0.2604, 0, 0]], "relaxed_in": "r²SCAN", "starting_structure": "a calculated one from the Materials Project"}, "values": {"host_band_gap_eV": 13.44, "stable_charges": null, "transition_levels": [{"charges": "+1/0", "above_valence_band_eV": 3.54, "below_conduction_band_eV": 9.91}, {"charges": "0/-2", "above_valence_band_eV": null, "below_conduction_band_eV": null}]}, "ground_state": {"method": "r²SCAN", "program": "our DFT code", "energy_above_hull_meV_per_atom": 0, "magnetic_order": "none"}, "notes_on_the_results": {"notes": ["Charges from +2 to −2 were calculated, in a supercell of 60 atoms whose images lie 9.7 Å apart. There, at one mean-value k-point, away from Γ, VASP relaxed 15 defect structures with PBEsol, and then, with r²SCAN, the best at each charge that the defect held. A relaxation stops, often at its first step in the second functional, once it is predicted to gain under 4 meV more in the first or 8 meV in the second, and that gain is counted. One that runs out of steps may have up to 50 meV left. The size correction (after Kumagai and Oba) uses a static permittivity of 7.3.", "The study in r²SCAN has these doubts. At a charge of −2, but for the move of the conduction-band bottom to HSE06's, electrons are bound hardly more deeply than in the perfect crystal, if at all, and may lie on the host. So that charge isn't counted. By this method a hole also traps itself in the perfect crystal, by 1.59 eV, so no more than the rest of its depth binds it to the defect. Whether a charge more negative than 0 is stable isn't known, since that turns on an energy that this method can't give. The hybrid ran only on its structures, so a level beside a charge of −2 isn't settled here either.", "As the Fermi level rises through the gap, the defect's charge seems to go from +1 to 0, then −2. (+1/0) lies 3.54 eV above the valence-band top and 9.91 eV below the conduction-band bottom. (0/−2) isn't settled, and came out 11.53 eV above the valence-band top and 1.92 eV below the conduction-band bottom. It takes more than one electron at once (negative U), and there the charge −1 lies 0.72 eV higher.", "Counting from the valence-band top, the study from r²SCAN's energies, in HSE06's gap of 9.0 eV, has (+1/0) at 2.15 eV; (0/−2) at 8.26 eV. That puts (+1/0) 6.88 eV and (0/−2) 0.77 eV below HSE06's conduction-band bottom. That study's energy at a charge of +1 isn't plain r²SCAN's, whose self-interaction tends to spread a carrier. The trapped hole's energy is taken from its orbital, as calculated in the same structure without that carrier. Not all of that study's levels are settled.", "At a charge of 0, it has 6 F at 2.30 Å, where Li had 6 F at 2.06 Å. At a charge of +1, with one unpaired electron and 78% of the atoms' spin on one F, it has 6 F at 2.32 to 2.57 Å, where Li had 6 F at 2.06 Å, and lies 0.5 Å off the site, and one F atom has moved 1.2 Å away from the defect's site. At a charge of −2, it has 6 F at 2.28 to 2.35 Å, where Li had 6 F at 2.06 Å, and one F atom has moved 0.8 Å towards the defect's site.", "At a charge of +1, DD-RSH-CAM leaves a force of 0.9 eV/Å, net of any in the perfect cell, on an atom, so that state might gain up to some tenths of an eV by relaxing. With self-interaction taken out, the study in r²SCAN traps a hole 2.15 eV from the valence-band top, at a charge of +1. Methods can differ by half an eV or more on such a carrier, even on one structure."], "on_the_method": {"known_error": "This sort of defect wasn't checked systematically, but donors' levels deeper than 0.1 eV were 0.4 eV from measured ones on average, and anion vacancies' 0.2 eV."}}, "run_times": {"this_property": ["Our DFT code, r²SCAN DFPT permittivity and Born charges with their ground state (10 atoms, 4×4×4 k-mesh, further k-points of its own for the field's response): 14 s on 4 vCPUs (Intel Xeon).", "Our DFT code, RPA@r²SCAN dielectric matrix at one q-point with its ground state (10 atoms, 4 k-points, 1,117 empty bands, 150 eV screening cutoff): 13 s on 16 vCPUs (Intel Xeon).", "Our DFT code, DD-RSH-CAM single point (10 atoms, 4×4×4 k-mesh): 14 s on 16 vCPUs (Intel Xeon).", "Our DFT code, r²SCAN single point (10 atoms, 4×4×4 k-mesh): 4 s on 4 vCPUs (Intel Xeon 6975P-C).", "Our DFT code, HSE06 single point (10 atoms, 4×4×4 k-mesh): 14 s on 16 vCPUs (Intel Xeon).", "Our DFT code, r²SCAN single point with band energies (10 atoms, 5×5×5 k-mesh, bands at 4 k-points): 8 s on 4 vCPUs (Intel Xeon).", "Our DFT code, r²SCAN DFPT Γ-point phonons, permittivity and Born charges with their ground state (10 atoms, 4×4×4 k-mesh, further k-points of its own for the field's response): 56 s on 4 vCPUs (Intel Xeon).", "pydefect, finite-size charge corrections, 20 runs: 2 to 4 s each on 4 vCPUs, summing to 53 s.", "Its runs, timed or not, include those on the perfect crystal, and the semilocal search for the defect's structures."]}}